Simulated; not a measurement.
{"formula": "Cs4BrCl3", "space_group": "Cmmm", "property": "orbital make-up of the electronic states", "method": {"name": "r²SCAN+rVV10, with Löwdin's projections of the states", "program": "our DFT code", "known_error": "In our tests on 61 crystals, our DFT code and VASP agreed within 0.05 eV on a centre and 1 point on a share nine times in ten, but another choice of orbitals often changes a share by 10 to 60% of itself, and typically moves a centre by 0.1 eV, or by 0.3 for an early metal's d and 0.7 for a metal's p."}, "notes": ["Our DFT code projects the states on free atoms' orbitals, made orthogonal by Löwdin's method, and our own script averages over energy, so counts and shares are approximate.", "A shell's centre is the mean energy of the middle 80% of its filled states, over all its element's atoms, and its marks are the means around their 10% and 90% points. Its count includes its share of the bonds, so a formally empty shell has one too.", "Energies are from the valence-band top, and states are counted down to −17 eV. A shell may have gaps between its marks, so its centre is a mean and needn't be a level. Weight in a distant band can pull a mark far out, and the centre too.", "The shares of the highest filled and the lowest empty state are means over any states that are degenerate with them. Those within 0.3 eV can differ, since a flatter band nearby can outweigh that state.", "The empty d shell of Cs isn't projected on, so the other atoms' shares take in part of that weight.", "These states are calculated without spin–orbit coupling, which would split Br 4p and Cs 5p.", "The remaining notes are on the crystal's structure and ground state.", "The gap of a halide in r²SCAN+rVV10 is typically 25 to 35% too narrow, by our tests."], "caution": "Some of these results are doubtful; see the notes after them.", "values": {"filled_shells": {"Cs 5p": {"electrons_per_atom": 6.0, "centre_eV": -6.06, "lower_mark_eV": -6.2, "upper_mark_eV": -5.9}, "Br 4p": {"electrons_per_atom": 5.8, "centre_eV": -0.14, "lower_mark_eV": -0.5, "upper_mark_eV": -0.1}, "Cl 3p": {"electrons_per_atom": 5.8, "centre_eV": -0.49, "lower_mark_eV": -0.7, "upper_mark_eV": -0.2}}, "shares_within_0.3_eV_of_the_valence_band_top_percent": {"Br 4p": 54, "Cl 3p": 41, "the rest": 5}, "shares_within_0.3_eV_of_the_conduction_band_bottom_percent": {"Cl 3p": 1, "the rest": 99}, "shares_of_the_highest_filled_state_percent": {"Br 4p": 86, "Cl 3p": 11, "the rest": 3}, "shares_of_the_lowest_empty_state_percent": {"the rest": 100}}, "structure": {"cell": {"a": 9.9, "b": 14, "c": 4.949}, "sites": [["Cs", "4g", 0.2416, 0, 0], ["Cs", "4j", 0, 0.2459, 0.5], ["Br", "2c", 0.5, 0, 0.5], ["Cl", "2d", 0, 0, 0.5], ["Cl", "4e", 0.25, 0.25, 0]], "relaxed_in": "r²SCAN+rVV10", "starting_structure": "a calculated one from the Alexandria database"}, "ground_state": {"method": "r²SCAN+rVV10", "program": "our DFT code", "energy_above_hull_meV_per_atom": 43, "magnetic_order": "none"}, "notes_on_the_results": {"notes": ["The highest energy at which Cs 5p holds most of the states is −5.90 eV, and the next band begins 5.00 eV above that.", "The rest of the states lies in shells that aren't named, such as most elements' outer s, or in no orbital, as between the atoms. At the conduction-band bottom it is so large that the named shells are a poor description. Most metals' empty p shells aren't projected on, so their neighbours' counts and shares take in part of that weight."]}, "run_times": {"this_property": ["Our DFT code, r²SCAN+rVV10 single point with density of states (8 atoms, 45 k-points, 539-point k-mesh for the density of states): 15 s on 16 vCPUs (Intel Xeon)."]}}